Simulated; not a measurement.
{"formula": "Lu2TiO5", "space_group": "Pnma", "property": "a calculation that gave no result", "of": {"calculation": "band gap's change with temperature"}, "method": {"name": "the non-adiabatic theory of Allen, Heine and Cardona, with r²SCAN's electrons and harmonic phonons from displaced atoms in a supercell", "program": "VASP 6.6.1, and our DFT code for the ground state and the response to a field"}, "notes": ["The remaining notes are on the crystal's structure and ground state.", "In a wide-gap oxide of Ti, V, Nb, Ta, Mo or W, the gap in r²SCAN is typically 0 to 15% below the measured edge of absorption, by our tests."], "caution": "The crystal's structure or ground state is in some doubt; see the notes after the results.", "structure": {"cell": {"a": 10.167, "b": 3.612, "c": 11.136}, "sites": [["Lu", "4c", 0.1203, 0.25, 0.2249], ["Lu", "4c", 0.1354, 0.25, 0.556], ["Ti", "4c", 0.1692, 0.25, 0.883], ["O", "4c", 0.2246, 0.25, 0.0458], ["O", "4c", 0.2504, 0.25, 0.7295], ["O", "4c", 0.2635, 0.25, 0.3856], ["O", "4c", 0.4947, 0.25, 0.106], ["O", "4c", 0.4991, 0.25, 0.6523]], "relaxed_in": "r²SCAN", "starting_structure": "a calculated one from the Materials Project"}, "ground_state": {"method": "r²SCAN", "program": "our DFT code", "energy_above_hull_meV_per_atom": 0, "magnetic_order": "none"}, "notes_on_the_results": {"notes": ["In VASP's runs for the vibrations, its electrons didn't reach self-consistency within our tolerance and number of steps.", "The remaining notes are on the crystal's structure and ground state.", "Only estimates put some other structures of this formula higher, so one may still be lower. They rest partly on a stored DFT result in our DFT code's r²SCAN+rVV10, shifted by a fit to the scale of our DFT code's r²SCAN, and partly on a structure that a learned potential relaxed, and DFT didn't."]}, "run_times": {"this_calculation": ["Our DFT code, r²SCAN single point (32 atoms, 24 k-points): 17 s on 4 vCPUs (AMD EPYC).", "Our DFT code, r²SCAN single point, 7 runs (32 atoms, 96 k-points): 12 to 20 s each on 16 vCPUs (AMD EPYC), summing to 1.9 min.", "Our DFT code, r²SCAN DFPT permittivity and Born charges with their ground state (32 atoms, 24 k-points, further k-points of its own for the field's response): 38 s on 16 vCPUs (AMD EPYC).", "The learned potential PET-MAD, relaxation, and quasi-harmonic phonons in supercells (32-atom unit cell): 3.8 min on 16 vCPUs (Intel Xeon).", "Our DFT code, r²SCAN single point with band energies, 7 runs (32 atoms, 24 k-points, bands at 38 k-points): 13 to 21 s each on 16 vCPUs (AMD EPYC), summing to 2.0 min.", "The learned potential PET-OMat, relaxation, and quasi-harmonic phonons in supercells (32-atom unit cell): 3.3 min on 16 vCPUs (Intel Xeon)."]}}